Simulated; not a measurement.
{"formula": "PuCl3", "space_group": "P6_3/m", "property": "relaxed structure and formation energy", "method": {"name": "r²SCAN+U (U = 1 eV on Pu)", "program": "dft", "known_error": "On 18 oxides and halides of Np and Pu in our tests, each left out of the fit of its elements' energies, it missed measured formation enthalpies by 0.04 eV per atom on average, but, partly against estimated enthalpies, it put some halides 0.05 to 0.27 too low."}, "notes": ["A learned potential took the relaxation's first steps, and DFT finished it. No distortion of lower symmetry was looked for, except any that an order of spins or orbitals brings, so the crystal may be unstable against one.", "The values with spin–orbit coupling rest on a further run, with no atom moved and the spins started along c. All the others leave it out.", "The hull is built from a list of measured and predicted phases of these elements, in the same method. Most of those were relaxed by a learned potential and then loosely by DFT, which in a few left the potential's cell as it was.", "The energies of the metals with a U, and of O₂, F₂ and Cl₂, each have a shift that is fitted to measured formation enthalpies.", "The density takes Pu's mass number as 244.", "The formation energy is relative to Pu's fitted energy and Cl₂'s fitted energy.", "The moments on plutonium are the spins alone, without the orbital moment, which opposes the spin and is usually as large or larger. The real moments on plutonium, and their order, may be quite different, or they may vanish. With five 5f electrons plutonium's real moment is about 1 μB at most, and with six it is zero, so a larger spin here doesn't mean a larger real moment.", "Plutonium has no stable isotope, so this crystal is radioactive.", "The formation energy isn't corrected for spin–orbit coupling.", "In our tests on NpO₂ and PuO₂, the gap in r²SCAN+U was 0.9 to 1.4 eV too narrow (against the measured gaps in McCleskey et al., J. Appl. Phys. 113, 013515, 2013).", "r²SCAN+U can choose the wrong magnetic order, or give one to a crystal that really has none."], "caution": "Some of these results are doubtful; see the notes after them.", "structure": {"cell": {"a": 7.423, "c": 4.292}, "sites": [["Pu", "2c", "1/3", "2/3", 0.25], ["Cl", "6h", 0.3894, 0.0853, 0.25]], "relaxed_in": "r²SCAN+U (U = 1 eV on Pu)", "before_relaxation": {"source": "a measured one from the Crystallography Open Database", "space_group": "P6_3/m", "cell": {"a": 7.38, "c": 4.238}, "sites": [["Pu", "2c", "1/3", "2/3", 0.25], ["Cl", "6h", 0.375, 0.083, 0.25]]}}, "values": {"formation_energy_eV_per_atom": -2.461, "energy_above_hull_meV_per_atom": 0, "band_gap_eV": 1.58, "gap_is_direct": false, "least_direct_gap_eV": 1.65, "density_g_per_cm3": 5.68, "volume_Å3_per_atom": 25.6, "magnetic_order": "ferromagnetic", "kind_of_order_is_decided_in_this_method": true, "net_moment_μB_per_formula_unit": 5.0, "band_gap_with_spin_orbit_eV": 1.48, "dimensions_of_bonding": 3, "is_polar": false, "nearest_neighbours_Å": {"Pu–Cl": 2.91}, "neighbours": {"Pu": "9 Cl (6 at 2.91 and 3 at 2.92 Å) [PuCl₉ tricapped trigonal prism]", "Cl": "3 Pu (2 at 2.91 and 1 at 2.92 Å)"}, "lowest_mixture_of_other_formulas": [{"formula": "Pu2Cl5", "space_group": "C2/c", "share_of_atoms": 0.583, "formation_energy_eV_per_atom": -2.451, "structure_is_from": "OQMD"}, {"formula": "PuCl4", "space_group": "I4_1/a", "share_of_atoms": 0.417, "formation_energy_eV_per_atom": -2.027, "structure_is_by_analogy": true}], "energy_above_that_mixture_meV_per_atom": -187}, "measured": ["Measured at an unlisted temperature: a = 7.380 Å and c = 4.238 Å (Nat. Nucl. Energy Ser. Div. Iv. Sec. B 14, 1473, 1949; COD 1536863). The relaxed volume is 2.5% larger. In the measured cell, the relaxed fractional coordinates put every atom within 0.10 Å of its measured place.", "The measured magnetic order is antiferromagnetic, down to 2.7 K, by magnetic susceptibility (Jones et al., The Journal of Chemical Physics, 1974).", "The measured melting point is 1040 K (quoted by Karlsson et al., INL/RPT-22-69181, 2022).", "A real order can be non-collinear, or repeat over a longer distance than any of the few arrangements that are calculated.", "Measured: density 5.71 g/cm³ (hexagonal, 298 K).", "Measured: density 5.7 g/cm³ (hexagonal, 293 K).", "Measured: formation enthalpy -949.4 kJ/mol (298 K).", "Measured: formation enthalpy -226.8 kcal/mol (298 K).", "Measured: formation enthalpy -229.8 kcal/mol (298 K).", "Measured: volume 24.99 Å³/atom (diffraction)."], "notes_on_the_results": {"notes": ["Another structure of this formula, one built by analogy with a form of PuBr₃, in space group Cmcm, lies 23 meV per atom above the crystal.", "The relaxed crystal is itself among the listed phases, one from the Materials Project, and the Materials Project or the COD lists a sample in its space group.", "An order of the f orbitals strains the crystal by up to 0.6% and shifts atoms by up to 0.03 Å, which is averaged out in the structure that is given. Before that averaging, Pu has 9 Cl at 2.89 to 2.93 Å.", "Occupations of the f shells' natural orbitals, out of 1 for each spin, with U = 1 eV on Pu: Pu, majority 0.99 × 5, 0.05 × 2 and minority 0.03 × 2, 0.02 × 3, 0.01 × 2. These 5f orbitals are found without spin–orbit coupling, which would mix them, so the real states are combinations of them.", "The electrons with a U may settle in several states, and this is the lowest that a search found in this cell. The orbitals with a U have less symmetry than the starting structure, and the atoms were free to follow.", "The band gap is indirect, from M to L. Both edges of the gap belong to the majority spin. The least direct gap within one spin lies at M."]}, "run_times": {"relaxation_and_ground_state": ["r²SCAN+U single point, 21 runs (spin-polarised): from 16 s (8 atoms, 48 k-points, light settings) to 3.0 min (8 atoms, 54 k-points) on 4 vCPUs, summing to 16 min.", "r²SCAN+U single point, 4 runs (spin-polarised, light settings): from 15 s to 68 s (both of those: 16 atoms, 24 k-points) on 16 vCPUs, summing to 2.2 min.", "r²SCAN+U single point, 3 runs (spin-polarised): from 5 s (16 atoms, 24 k-points, light settings) to 24 s (32 atoms, 60 k-points) on one H100 GPU, summing to 41 s.", "r²SCAN+U search for the lowest filling of the orbitals, 3 runs (8 atoms, spin-polarised, light settings): from 9 s to 7.0 min (both of those: 12 k-points) on 4 vCPUs, summing to 12 min.", "r²SCAN+U relaxation, 3 runs (8 atoms, spin-polarised): from 81 s (48 k-points, 5 steps) to 2.8 min (54 k-points, 6 steps) on 16 vCPUs (Intel Xeon), summing to 6.6 min.", "r²SCAN+U relaxation, 2 runs (8 atoms, spin-polarised, 2 steps): 12 s (180 k-points) and 15 s (240 k-points) on one H100 GPU.", "r²SCAN+U single point with band energies, 2 runs (8 atoms, spin-polarised): 26 s (32 k-points, bands at 14 k-points) and 84 s (240 k-points, bands at 101 k-points) on 16 vCPUs (Intel Xeon).", "r²SCAN+U single point with band energies (8 atoms, 240 k-points, bands at 22 k-points, spin-polarised): 9 s on one H100 GPU.", "r²SCAN+U+SOC single point with band energies (8 atoms, 32 k-points, bands at 14 k-points): 42 s on 16 vCPUs (Intel Xeon 6975P-C).", "Together these used 4.9 vCPU-hours and 76 s of an H100."]}}